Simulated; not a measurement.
{"formula": "CuMn2S4", "space_group": "Fd-3m", "property": "optical response and colour of a metal", "method": {"name": "r²SCAN", "program": "dft", "known_error": "In our tests on 21 metals, its reflectance near 633 nm missed the measured one by 4 percentage points in the median, but by 19 to 28 in copper, TiN and AuAl₂, and in an earlier test by 38 in VN."}, "notes": ["The spectrum is that of independent particles, without local fields or spin–orbit coupling. The free electrons' damping isn't calculated, but taken as 0.1 eV. The transitions between bands are smeared by 0.1 eV, and their lifetimes, which would smooth peaks and dips, are left out.", "A reflectance is a flat surface's at normal incidence, and the colour is that of its mirror reflection in daylight. They and ε are means over polarisations. The film is free-standing and has that mean ε, and the sunlight is AM1.5G. The sphere is far smaller than the wavelength, and a value for a range is a mean over photon energy. The dip is the lowest clear local minimum from 390 to 750 nm, and its place is only rough.", "These are the figures of the magnetic order that is given, and can change much with that order. The plasma energy and colour can be far off if the moments are false.", "The lowest plasmon is taken as the first energy at which ε₁ rises through zero with an ε₂ under 2, or under 5 if that zero is sharp. The strongest peak of energy loss can lie far higher. Over 8 eV ε₁ often grazes zero, so the plasmon can be many eV wide, and another zero could have counted. Its energy hasn't been tested against measurement.", "The remaining notes are on the crystal's structure and ground state.", "Without a U, r²SCAN can turn an insulating sulfide or selenide with moments into a metal, as r²SCAN did GaV₄S₈ in our tests, though most such metals had no gap in HSE06 either.", "r²SCAN can give a metal moments that are too large, or that the real one lacks, and can choose the wrong order."], "structure": {"origin_choice": 2, "cell": {"a": 9.895}, "sites": [["Cu", "8a", 0.125, 0.125, 0.125], ["Mn", "16d", 0.5, 0.5, 0.5], ["S", "32e", 0.2568, 0.2568, 0.2568]], "relaxed_in": "r²SCAN", "starting_structure": "a calculated one, made by putting other elements into a structure from the Materials Project or the Crystallography Open Database and relaxing it with the learned potential PET-OMat"}, "values": {"unscreened_plasma_energy_of_free_electrons_eV": 2.25, "lowest_plasmon_eV": 20.52, "interband_onset_eV": null, "reflectance_percent": {"450 nm": 40, "550 nm": 31, "633 nm": 41, "650 nm": 42}, "permittivity_at_633_nm": {"ε1": 1.4, "ε2": 11}, "dip_in_reflectance": {"wavelength_nm": 520, "reflectance_percent": 30}, "interband_ε2": {"0.5 eV": 31, "0.75 eV": 19, "1 eV": 13, "1.25 eV": 15, "1.5 eV": 11, "2 eV": 10, "3 eV": 8.6, "5 eV": 4.8}, "colour_CIELAB": {"L*": 65, "a*": 12, "b*": -6, "C*": 13}, "sunlight_absorbed_by_an_opaque_piece_percent": 58, "daylight_through_a_10_nm_film_percent": 47, "absorption_of_a_small_sphere_in_water_um2_per_um3": {"400 to 700 nm": 19, "700 to 1350 nm": 9.2}, "mean_interband_ε2_from_800_to_2500_nm": 16}, "ground_state": {"method": "r²SCAN", "program": "dft", "energy_above_hull_meV_per_atom": 0, "magnetic_order": "ferromagnetic"}, "notes_on_the_results": {"notes": ["The mean ε₁ first rises through zero at 0.94 eV, but with an ε₂ of 13 that is too damped to count as a plasmon. The lowest zero that is sharp, or has little loss, is the plasmon at 20.52 eV.", "Up to 8 eV, the mean ε₂ of the transitions between bands has local peaks of 11 at 2.7 eV and 6.4 at 4.6 eV. It is already over 1 at 0.3 eV, the lowest energy that is looked at, so no onset is given. A clear window, in which it stays under 1 just above the plasmon, is looked for only where the plasmon lies under 5 eV.", "Between 0.5 and 5 eV, a small sphere of it in water absorbs with its most prominent peak at 3.92 eV, where its cross-section for each volume is 46 μm² per μm³ and ε is 0.96 + 5.4i. By 5 eV that cross-section has risen further, to 65. The sphere's plasmon needs ε₁ near −3.5 and a small ε₂."]}, "run_times": {"this_property": ["r²SCAN single point with independent-particle optics (14 atoms, 7×7×7 k-mesh, 174 bands, k·p interpolation between the k-points, spin-polarised): 2.0 min on 4 vCPUs (AMD EPYC)."]}}